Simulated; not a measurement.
{"formula": "SrMn2F6", "space_group": "P-31m", "property": "band gap", "method": {"name": "HSE06, without phonons or spin–orbit coupling", "program": "dft", "known_error": "We have no test on such salts of divalent manganese, and in our tests on ten ionic halides without moments, to which it gave 4 to 6 eV, HSE06 was 1.1 to 2.6 eV narrower than the measured band gap."}, "notes": ["The least direct gap is taken within one spin.", "HSE06's band edges were sought on its k-mesh, at points where the ground state's bands lie at or near their edges, and where its own levels pointed to a narrower gap. So a place that symmetry doesn't fix is usually taken from those bands, and is only rough.", "Excitations within a partly filled d shell can absorb light far below this gap.", "Coordinates of k are in the reciprocal axes of the conventional cell.", "The remaining notes are on the crystal's structure and ground state.", "r²SCAN+U can choose the wrong magnetic order, or give one to a crystal that really has none."], "caution": "The crystal's structure or ground state is in some doubt; see the notes after the results.", "structure": {"cell": {"a": 5.555, "c": 5.147}, "sites": [["Sr", "1a", 0, 0, 0], ["Mn", "2d", "1/3", "2/3", 0.5], ["F", "6k", 0.3552, 0, 0.2803]], "relaxed_in": "r²SCAN+U (U = 1.7 eV on Mn)", "starting_structure": "a calculated one from the Alexandria database"}, "values": {"band_gap_eV": 4.66, "gap_type": "indirect", "valence_top_at": "near k = (0.66, −0.33, 0.14)", "conduction_bottom_at": "Γ", "least_direct_gap_eV": 4.86, "least_direct_gap_at": "Γ", "sizes_of_the_largest_moments_within_atomic_spheres_μB": {"Mn": 4.28}}, "ground_state": {"method": "r²SCAN+U", "program": "dft", "energy_above_hull_meV_per_atom": 37, "band_gap_eV": 3.45, "magnetic_order": "ferromagnetic", "kind_of_order_is_decided_in_this_method": false}, "notes_on_the_results": {"notes": ["Both edges belong to the majority spin.", "The remaining notes are on the crystal's structure and ground state.", "The magnetic order is undecided, since the lowest states are too close to rank with confidence.", "The gap depends on the order: in r²SCAN+U and on the same k-points, another state, with opposed spins and no net moment, has a gap that is 0.29 eV wider."]}, "run_times": {"this_property": ["HSE06 single point with band energies (9 atoms, 4×4×4 k-mesh, bands at 1 k-point, spin-polarised): 27 s on 16 vCPUs (AMD EPYC)."]}}